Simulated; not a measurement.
{"formula": "Rb2VCl5F", "space_group": "I4mm", "property": "band gap", "method": {"name": "HSE06, without phonons or spin–orbit coupling", "program": "dft", "known_error": "In our tests on 44 magnetic insulators of 3d metals, HSE06 missed the measured gap, mostly an edge of absorption, by 0.7 eV on average, and was usually too wide."}, "notes": ["Whether the gap is direct is judged in the zone of the magnetic cell, which is twice as large as the crystal's primitive cell and folds its bands.", "Excitations within a partly filled d shell can absorb light far below this gap.", "The remaining notes are on the crystal's structure and ground state.", "r²SCAN+U+rVV10 can choose the wrong magnetic order, or give one to a crystal that really has none.", "A U can give moments to a compound with one d electron that really has none, as it does the metal SrVO₃, and VO₂, whose ions really pair."], "structure": {"cell": {"a": 7.061, "c": 9.207}, "sites": [["Rb", "4b", 0, 0.5, 0], ["V", "2a", 0, 0, 0.2513], ["Cl", "2a", 0, 0, 0.0041], ["Cl", "8c", 0.2351, 0.2351, 0.2502], ["F", "2a", 0, 0, 0.4436]], "relaxed_in": "r²SCAN+U+rVV10 (U = 1 eV on V)", "starting_structure": "a calculated one from the Alexandria database"}, "values": {"band_gap_eV": 2.73, "gap_type": "direct", "least_direct_gap_eV": 2.73, "sizes_of_the_largest_moments_within_atomic_spheres_μB": {"V": 0.76}}, "ground_state": {"method": "r²SCAN+U+rVV10", "program": "dft", "energy_above_hull_meV_per_atom": 4, "band_gap_eV": 1.41, "magnetic_order": "antiferromagnetic"}, "run_times": {"this_property": ["HSE06 single point with band energies (18 atoms, 3×3×3 k-mesh, bands at 6 k-points, spin-polarised): 69 s on 16 vCPUs (Intel Xeon)."]}}